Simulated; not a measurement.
{"formula": "RaSr5O6", "space_group": "C2/m", "property": "band gap", "method": {"name": "HSE06, without phonons or spin–orbit coupling, but for the values that name the coupling", "program": "dft", "known_error": "In our tests on four oxides of alkali or alkaline-earth metals to which it gave over 4 eV, HSE06 was 1.0 to 1.7 eV narrower than the measured band gap."}, "notes": ["The change that spin–orbit coupling makes to the gap is from HSE06 made self-consistent with it.", "Coordinates of k are in the reciprocal axes of the conventional cell.", "In hindsight, the tests on four oxides probably overstate HSE06's error by about a fifth, since for Li₂O and CaO they set its indirect gap against a measured one that is probably direct. With its direct gaps for those two, HSE06 is about 0.8 to 1.35 eV too narrow.", "The remaining notes are on the crystal's structure and ground state.", "Nearly all the compounds of Ra from which the hull is built are copies of like elements' compounds, so a missing competing phase is likelier than usual."], "structure": {"cell": {"a": 6.45, "b": 11.176, "c": 6.434, "beta": 109.52}, "sites": [["Ra", "2a", 0, 0, 0], ["Sr", "2d", 0, 0.5, 0.5], ["Sr", "4g", 0, 0.3336, 0], ["Sr", "4h", 0, 0.1691, 0.5], ["O", "4i", 0.2642, 0, 0.741], ["O", "8j", 0.2391, 0.3246, 0.7442]], "relaxed_in": "r²SCAN", "starting_structure": "a guess, made by putting other elements into another crystal's structure, with its cell estimated from like compounds, by learned potentials and a fit to DFT's volumes"}, "values": {"band_gap_eV": 4.29, "gap_type": "indirect, but nearly direct", "valence_top_at": "zone-boundary point k = (0.5, 0.5, −0.5)", "conduction_bottom_at": "zone-boundary point k = (0, 1, 0)", "least_direct_gap_eV": 4.32, "least_direct_gap_at": "zone-boundary point k = (0.5, 0.5, −0.5)", "band_gap_with_spin_orbit_eV": 4.19, "least_direct_gap_with_spin_orbit_eV": 4.22}, "ground_state": {"method": "r²SCAN", "program": "dft", "energy_above_hull_meV_per_atom": 33, "band_gap_eV": 3.32, "band_gap_with_spin_orbit_eV": 3.24, "magnetic_order": "none"}, "run_times": {"this_property": ["HSE06 single point with band energies, 2 runs (12 atoms, 3×3×3 k-mesh): 20 s (bands at 6 k-points) and 21 s (bands at 2 k-points) on 16 vCPUs (Intel Xeon).", "HSE06+SOC single point with band energies (12 atoms, 3×3×3 k-mesh, bands at 2 k-points): 5.2 min on 32 vCPUs (Intel Xeon).", "Together these used 2.9 vCPU-hours."]}}